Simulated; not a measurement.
{"formula": "C4H10N2O2", "space_group": "Pnma", "property": "electric field gradients and quadrupole couplings", "method": {"name": "r²SCAN+rVV10", "program": "dft", "known_error": "In our tests on 74 crystals, 83 quadrupole couplings of various elements lay typically 10% from the measured ones, and within 25% four times in five, though small ones can be far off."}, "notes": ["The gradients are for atoms at rest. Vzz is the tensor's principal value of largest size. A coupling is the size of eQVzz/h, for the isotope's tabulated quadrupole moment Q (Stone, IAEA, INDC(NDS)-0833, 2021). A site's number counts its element's sites in the structure's order.", "Our tests had no ²H, and no ¹⁴N in a molecule. Where water or a CH₃, NH₃ or NH₄ group turns, a measured coupling is an average, and can be far smaller.", "The remaining notes are on the crystal's structure and ground state.", "In a crystal of molecules, the gap in r²SCAN+rVV10 was typically 35 to 45% narrower than by G₀W₀ in our tests."], "caution": "The crystal's structure or ground state is in some doubt; see the notes after the results.", "values": {"sites": {"C1": {"Vzz_1e21_V_per_m2": 0.6, "asymmetry": 0.06}, "C2": {"Vzz_1e21_V_per_m2": 4.01, "asymmetry": 0.32}, "C3": {"Vzz_1e21_V_per_m2": 4.01, "asymmetry": 0.38}, "C4": {"Vzz_1e21_V_per_m2": 1.12, "asymmetry": 0.24}, "H1": {"Vzz_1e21_V_per_m2": 2.75, "asymmetry": 0.03, "isotope": "2H", "quadrupole_coupling_size_MHz": 0.19, "highest_NQR_line_MHz": 0.144}, "H2": {"Vzz_1e21_V_per_m2": 2.81, "asymmetry": 0.04, "isotope": "2H", "quadrupole_coupling_size_MHz": 0.194, "highest_NQR_line_MHz": 0.147}, "H3": {"Vzz_1e21_V_per_m2": 2.83, "asymmetry": 0.03, "isotope": "2H", "quadrupole_coupling_size_MHz": 0.195, "highest_NQR_line_MHz": 0.148}, "H4": {"Vzz_1e21_V_per_m2": 2.81, "asymmetry": 0.05, "isotope": "2H", "quadrupole_coupling_size_MHz": 0.194, "highest_NQR_line_MHz": 0.148}, "H5": {"Vzz_1e21_V_per_m2": 2.62, "asymmetry": 0.21, "isotope": "2H", "quadrupole_coupling_size_MHz": 0.181, "highest_NQR_line_MHz": 0.145}, "H6": {"Vzz_1e21_V_per_m2": 2.59, "asymmetry": 0.2, "isotope": "2H", "quadrupole_coupling_size_MHz": 0.179, "highest_NQR_line_MHz": 0.144}, "O": {"Vzz_1e21_V_per_m2": -12.3, "asymmetry": 0.61, "isotope": "17O", "quadrupole_coupling_size_MHz": 7.61, "highest_NQR_line_MHz": 2.15}, "N": {"Vzz_1e21_V_per_m2": -4.84, "asymmetry": 0.7, "Vzz_axis": "at 89° to the line to its nearest atom, an H", "isotope": "14N", "quadrupole_coupling_size_MHz": 2.39, "highest_NQR_line_MHz": 2.21}}}, "structure": {"cell": {"a": 9.115, "b": 9.252, "c": 7.848}, "sites": [["C", "4c", 0.0529, 0.25, 0.1078], ["C", "4c", 0.1367, 0.25, 0.274], ["C", "4c", 0.3165, 0.25, 0.745], ["C", "4c", 0.3924, 0.25, 0.9131], ["H", "4c", 0.4357, 0.25, 0.362], ["H", "4c", 0.5106, 0.25, 0.8906], ["H", "8d", 0.0753, 0.1531, 0.033], ["H", "8d", 0.1335, 0.6532, 0.4861], ["H", "8d", 0.1895, 0.5302, 0.2315], ["H", "8d", 0.2582, 0.6257, 0.0498], ["O", "8d", 0.1677, 0.1299, 0.3413], ["N", "8d", 0.2143, 0.6261, 0.1711]], "relaxed_in": "r²SCAN+rVV10", "starting_structure": "a measured one from the Crystallography Open Database"}, "ground_state": {"method": "r²SCAN+rVV10", "program": "dft", "energy_above_hull_meV_per_atom": 68, "magnetic_order": "none"}, "notes_on_the_results": {"notes": ["By Löwdin's projections, N's p orbital along the axis of Vzz holds 1.59 electrons, and the two across it 1.31 each on average. These counts move charge from anions to cations, so they compare only between sites with like neighbours, and to about 0.03 electron. In our tests such counts followed large changes of a gradient, but not always those of about 10%.", "The remaining notes are on the crystal's structure and ground state.", "Its volume ends 8% smaller and its cell's a ends 9% shorter than in the measured structure from which it began. The calculation leaves out thermal and zero-point expansion.", "Another structure of this formula, a measured one (COD 9007523) in space group R3c, made of separate C₂H₅ON molecules, lies 7 meV per atom below the crystal."]}, "run_times": {"this_property": ["r²SCAN+rVV10 single point with electric field gradients (72 atoms, 54 k-points): 17 s on 16 vCPUs (Intel Xeon).", "r²SCAN+rVV10 single point (72 atoms, 54 k-points): 25 s on 16 vCPUs (Intel Xeon).", "Together these used 11 vCPU-minutes."]}}